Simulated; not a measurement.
{"formula": "Ti3Ni4Ga2", "space_group": "P-3m1", "property": "Bader charges", "method": {"name": "r²SCAN, with Bader's analysis of the density", "program": "our DFT code", "known_error": "In our tests on over 100 crystals, our DFT code's and VASP's mean charges of an element differed by 0.01 e in the median, and by about 0.3 e at most, in perchlorates, where our DFT code's match a calculation with all the electrons."}, "notes": ["Sites are numbered by element in the order of the structure's list, and are given only where an element's atoms differ by 0.05 e or more.", "A Bader charge is not an oxidation state: in a salt it's usually smaller, and in an alloy it also counts how the atoms share the space.", "Our own script averages the atoms' charges, and gives any maximum of the density on a bond between two like atoms of a non-metal or metalloid to those atoms.", "Electrons between the atoms, as in an electride, count as an atom's unless the density has a maximum there."], "structure": {"cell": {"a": 4.129, "c": 7.825}, "sites": [["Ti", "1a", 0, 0, 0], ["Ti", "2d", "1/3", "2/3", 0.4193], ["Ni", "2c", 0, 0, 0.3377], ["Ni", "2d", "1/3", "2/3", 0.0911], ["Ga", "2d", "1/3", "2/3", 0.779]], "relaxed_in": "r²SCAN", "starting_structure": "a calculated one from the Alexandria database"}, "values": {"mean_charges_e": {"Ti": 1.26, "Ni": -0.82, "Ga": -0.25}, "charges_of_unlike_sites_e": {"Ti1": 1.42, "Ti2": 1.18, "Ni1": -0.97, "Ni2": -0.68}, "mean_basin_volumes_Å3": {"Ti": 10.0, "Ni": 14.2, "Ga": 14.4}}, "ground_state": {"method": "r²SCAN", "program": "our DFT code", "energy_above_hull_meV_per_atom": 35, "magnetic_order": "none"}, "run_times": {"this_property": ["Our DFT code, r²SCAN single point with Bader charges (9 atoms, 972 k-points): 47 s on 4 vCPUs (AMD EPYC)."]}}